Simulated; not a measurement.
{"formula": "NH4Al(CO3)(OH)2", "space_group": "Pnma", "property": "spin–orbit splittings at the band edges", "method": {"name": "r²SCAN with spin–orbit coupling", "program": "dft", "known_error": "In our tests on 11 semiconductors with no atom heavier than tellurium, r²SCAN's split-off energies were typically 5% under the measured ones (in Carrier and Wei, arXiv:cond-mat/0403409), while its gaps are usually too narrow, and its spin splittings have had only one test against measurement (Sakano et al., arXiv:1205.3005)."}, "notes": ["The bands, and so the gap, were made self-consistent with spin–orbit coupling, with no atom moved.", "The crystal has an inversion, which with time reversal keeps every level twofold, so no band's spins are split.", "The remaining notes are on the crystal's structure and ground state.", "The gap in r²SCAN+rVV10 is typically 20 to 30% too narrow, by our tests."], "values": {"r²SCAN_gap_without_the_coupling_eV": 6.09, "r²SCAN_gap_with_the_coupling_eV": 6.09, "valence_top_at": "Γ", "conduction_bottom_at": "Γ", "valence_spin_splitting_meV": 0, "valence_spin_splitting_coefficient_α_eV_Å": 0, "conduction_spin_splitting_meV": 0, "conduction_spin_splitting_coefficient_α_eV_Å": 0}, "structure": {"cell": {"a": 5.7, "b": 6.488, "c": 11.863}, "sites": [["N", "4c", 0.2324, 0.25, 0.1041], ["H", "4c", 0.0561, 0.25, 0.0833], ["H", "4c", 0.334, 0.25, 0.0323], ["H", "8d", 0.2334, 0.6225, 0.6541], ["H", "8d", 0.2384, 0.5279, 0.8338], ["Al", "4c", 0.484, 0.25, 0.7504], ["C", "4c", 0.2375, 0.25, 0.5387], ["O", "4c", 0.0373, 0.25, 0.5911], ["O", "4c", 0.2424, 0.25, 0.4317], ["O", "4c", 0.4313, 0.25, 0.5945], ["O", "8d", 0.2337, 0.058, 0.7664]], "relaxed_in": "r²SCAN+rVV10", "starting_structure": "a calculated one from the Materials Cloud three-dimensional crystals database, as copied in the data set Massive Atomic Diversity"}, "ground_state": {"method": "r²SCAN+rVV10", "program": "dft", "energy_above_hull_meV_per_atom": 0, "magnetic_order": "none"}, "notes_on_the_results": {"notes": ["Without the coupling, neither edge is a threefold level that lies clear of the other bands, so no split-off energy is given."]}, "run_times": {"this_property": ["r²SCAN single point (56 atoms, 24 k-points): 20 s on 4 vCPUs (AMD EPYC).", "r²SCAN single point (56 atoms, 100 k-points): 12 s on 16 vCPUs (AMD EPYC).", "r²SCAN single point with band energies, 2 runs (56 atoms, 24 k-points): 8 s (bands at 4 k-points) and 15 s (bands at 47 k-points) on 16 vCPUs (AMD EPYC).", "r²SCAN+SOC single point with band energies (56 atoms, 24 k-points, with a search for the band edges over many further k-points): 23 s on 16 vCPUs (AMD EPYC).", "Together these used 17 vCPU-minutes."]}}